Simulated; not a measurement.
{"formula": "CrNiPd3", "space_group": "C2/c", "property": "plasma frequency and Fermi velocity", "method": {"name": "r²SCAN", "program": "The DFT code and BoltzTraP2 26.3.1", "known_error": "In our tests on 28 metals, its plasma frequencies missed the measured ones by 13% in the median and were mostly too high, most of all in the magnets Fe and FeSn, at 1.7 and 2.6 times the measured."}, "notes": ["BoltzTraP2 interpolated the bands from 8506 irreducible k-points. The sums over the Fermi surface are at 300 K, without spin–orbit coupling, averaged over magnetic domains. The plasma frequency is Drude's, unscreened. All electrons are taken to have one mean free path λ, which isn't calculated. Correlations that make electrons heavier are left out.", "These are the figures of the magnetic order that is given, and can change much with that order.", "The remaining notes are on the crystal's structure and ground state.", "r²SCAN puts the magnetic metals Cr, Fe and Co too low in energy beside many of their compounds, so one that has been made can seem unstable, most of all where that element is among its competing phases.", "r²SCAN can give a metal moments that are too large, or that the real one lacks, and can choose the wrong order."], "caution": "The crystal's structure or ground state is in some doubt; see the notes after the results.", "structure": {"cell": {"a": 4.601, "b": 13.846, "c": 4.599, "beta": 106.77}, "sites": [["Cr", "4e", 0, 0.1512, 0.25], ["Ni", "4e", 0, 0.3506, 0.25], ["Pd", "4e", 0, 0.5536, 0.25], ["Pd", "4e", 0, 0.7498, 0.25], ["Pd", "4e", 0, 0.9447, 0.25]], "relaxed_in": "r²SCAN", "starting_structure": "a calculated one from the Alexandria database"}, "values": {"plasma_frequency_eV": 2.46, "rms_fermi_velocity_1e5_m_per_s": 1.8, "resistivity_times_mean_free_path_1e-16_ohm_m2": 16.8, "lowest_plasma_frequency_eV": 1.94, "highest_plasma_frequency_eV": 3.2, "resistivity_times_mean_free_path_along_best_axis_1e-16_ohm_m2": 10.9, "resistivity_times_mean_free_path_along_worst_axis_1e-16_ohm_m2": 23.9}, "ground_state": {"method": "r²SCAN", "program": "dft", "energy_above_hull_meV_per_atom": 72, "magnetic_order": "antiferromagnetic"}, "notes_on_the_results": {"notes": ["The plasma frequency is 3.20 eV along [101], 2.05 along b and 1.94 along [10−1], with a root mean square of 2.46. On their own k-mesh, these sums have 1.01 states per eV and atom at the Fermi level.", "The resistivity times λ is 10.9 × 10⁻¹⁶ Ω m² at 3° from [101], 21.9 along b and 23.9 at 3° from [10−1], with a harmonic mean of 16.8.", "The remaining notes are on the crystal's structure and ground state.", "The crystal's relaxation began in space group Cc with 10 atoms in the primitive cell, and ended within 0.03 Å of the higher symmetry of space group C2/c.", "In its magnetic order, a distortion strains the crystal by up to 0.2% and shifts atoms by up to 0.02 Å, which is averaged out in the structure that is given."]}, "run_times": {"this_property": ["r²SCAN single point with band energies, 64 runs (20 atoms, 336 k-points, spin-polarised): from 2.0 min (bands at 151 k-points) to 6.3 min (bands at 240 k-points) on 16 vCPUs (Intel Xeon), summing to 3.8 h.", "BoltzTraP2, band interpolation and Boltzmann transport, 4 runs (20 atoms, 30 bands): from 7 s (151 irreducible k-points) to 44 s (2,882 irreducible k-points) on 4 vCPUs (Intel Xeon), summing to 69 s.", "BoltzTraP2, band interpolation and Boltzmann transport (20 atoms, 30 bands, 8,506 irreducible k-points): 2.4 min on 32 vCPUs (AMD EPYC).", "Together these used 62 vCPU-hours."]}}